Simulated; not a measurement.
{"property": "migration barrier, by several methods", "host": "Ga2O3", "host_structure": "β-phase", "defect": "interstitial Li", "charge": 1, "unpaired_electrons": 0, "definition": "The highest point of the lowest path that was found on which the guest can travel without end in at least one direction, counted from the defect's lowest form (a form is a relaxed local minimum), at a fixed charge and spin. As for diffusion in equilibrium, the path needn't pass through that form, though a guest that starts there has to get out of it first. The guest may take a host atom's site while that atom stays beside it (within 3.3 Å for the lowest form, unless the path has a lower one, and about 4.5 Å on the way, or 0.3 Å more in the larger cell). It leaves out the energy to form the defect, and any trapping at others. That path is r²SCAN's, for travel along [0 1 0]. Only this charge was tried. It needn't be the stable one at a given Fermi level.", "in_every_method": "The structures are r²SCAN's, in fixed supercells on the host's r²SCAN lattice, and the other methods' values are at those. A method shares the doubts of those that it builds on. There is no zero-point, thermal or spin–orbit term, and the two functionals have no added dispersion term. The values are for supercells with no spin polarisation, and a state with opposite moments on two parts of the defect can be lower. A charged cell has a uniform background, and no correction, which would nearly cancel in a barrier.", "check_against_measurements": "The only measured barriers of interstitials in oxides were of H, Li and He in TiO₂, SnO₂ and In₂O₃. The methods agreed far better with each other than with those. The search can miss a lower form or path, which no later method would mend, and a measured barrier can include trapping or be along a harder direction.", "methods": [{"method": "r²SCAN", "program": "dft", "how": "Plane-wave PAW DFT, on the host's r²SCAN lattice, with the supercell fixed and all atoms free. Forms were relaxed from many starts and joined by climbing-image elastic bands, in r²SCAN at 420 eV, in 90 sites with one mean-value k-point. The search then went on from its low forms and hops in 240 sites with one mean-value k-point. In all it took 89 relaxations and 34 bands in r²SCAN. r²SCAN's barrier is from single points on the deciding structures, at 520 eV with 2×2×2 k-points. Those runs were made earlier, and aren't among the times below.", "known_error": "It missed 5 measured barriers in oxides by 0.42 eV on average (at worst 1.16 too low).", "barrier_eV": 0.35}, {"method": "HSE06", "program": "dft", "how": "r²SCAN's value, plus the change from r²SCAN to HSE06 in self-consistent single points, in 90 sites at 520 eV with one mean-value k-point.", "known_error": "It missed 5 measured barriers in oxides by 0.44 eV on average (at worst 1.17 too low).", "barrier_eV": 0.35}, {"method": "RPA+ on r²SCAN's orbitals", "program": "dft", "how": "r²SCAN's value, plus the change from r²SCAN to exact exchange with random-phase correlation and a local short-range correction, evaluated once on r²SCAN's orbitals. That is for the whole cell of 90 sites at 500 eV, without the cores' correlation, at the one k-point (½, ½, 0).", "known_error": "It missed 5 measured barriers in oxides by 0.47 eV on average (at worst 1.16 too low). Another k-point moved its change by up to 0.24 eV in a test with a small gap, and by 0.03 or less in four others.", "barrier_eV": 0.36, "each_run_with_its_scf": ["39.7 minutes on 32 vCPUs, with 24 GiB", "23.0 minutes on 32 vCPUs, with 24 GiB"]}, {"method": "RPA+ on HSE06's orbitals", "program": "dft", "how": "HSE06's value, plus the change from HSE06 to exact exchange with random-phase correlation and a local short-range correction, evaluated once on HSE06's orbitals. That is for the whole cell of 90 sites at 500 eV, without the cores' correlation, at the one k-point (½, ½, 0).", "known_error": "It missed 5 measured barriers in oxides by 0.47 eV on average (at worst 1.16 too low). Other k-points moved its change by up to 0.05 eV in five hops in Si and Ge.", "barrier_eV": 0.35, "each_run_with_its_scf": ["27.2 minutes on 32 vCPUs, with 34 GiB", "26.1 minutes on 32 vCPUs, with 34 GiB"]}, {"method": "CCSD(T) embedded in RPA+", "program": "dft", "how": "The value in RPA+ on HSE06's orbitals, plus the change when coupled cluster with singles, doubles and perturbative triples replaces it for 54 electrons on and around 1 Li, 4 O and 2 Ga, in the same cell and at the same k-point. It keeps about 8 to 11 virtual natural orbitals for each occupied one, with an MP2 correction for more. The rest of the crystal stays in RPA+.", "known_error": "It missed 5 measured barriers in oxides by 0.46 eV on average (at worst 1.13 too low). A larger region or more virtual orbitals moved it by up to 0.03 eV in five simple closed-shell hops.", "barrier_eV": 0.35, "each_run_with_its_scf_and_rpa": ["60.9 minutes on 32 vCPUs, with 34 GiB", "70.2 minutes on 32 vCPUs, with 34 GiB"]}], "warnings_in_those_runs": {"correlation_precision": "With these settings, the correlated method runs partly below double precision."}, "structures": {"about": "r²SCAN's places in the smaller cell, in Å, of the atoms near the change, at the minimum and then at the saddle, where like atoms are paired by nearness. The saddle needn't lie beside the minimum, so the arrows needn't show a single hop, and an atom's periodic image may be nearer to the guest than the place that is shown. A star marks CCSD(T)'s region.", "unit_cell_ang": [[12.255, 0.0, 0.0], [0.0, 3.039, 0.0], [-1.386, 0.0, 5.64]], "supercell_ang": [[0.0, -9.117, 0.0], [7.513, -4.558, -5.64], [10.869, 0.0, 5.64]], "atoms": ["Li* 0.00 0.00 0.00 → -0.28 -0.78 -0.11", "O* 1.04 -1.46 -0.39 → 1.22 -1.55 -0.37", "O* -1.57 0.00 0.74 → -1.58 0.02 0.74", "O* 1.04 1.46 -0.39 → 1.01 1.44 -0.41", "O* -0.58 0.00 -2.17 → -0.59 -0.08 -2.12", "Ga* -2.12 0.00 -1.07 → -2.16 0.07 -1.07", "Ga* 1.51 0.00 -1.73 → 1.47 0.00 -1.66", "Ga 1.54 -1.55 1.41 → 1.61 -1.56 1.46", "Ga 1.55 1.55 1.41 → 1.48 1.50 1.37", "O -1.43 -3.03 0.81 → -1.41 -2.97 0.78", "Ga -1.81 -1.53 1.98 → -1.84 -1.51 2.02", "O 0.12 -1.49 2.62 → 0.13 -1.50 2.61", "Ga -1.90 -3.05 -0.96 → -1.94 -3.04 -0.98", "O 2.49 0.00 1.66 → 2.49 0.01 1.68", "O 0.12 1.49 2.62 → 0.11 1.50 2.63", "O -2.96 -1.58 -1.28 → -2.97 -1.54 -1.27", "Ga -1.81 1.53 1.98 → -1.79 1.54 1.97", "O -0.55 -3.02 -2.24 → -0.54 -3.02 -2.22", "Ga 1.33 -3.04 -1.56 → 1.38 -3.08 -1.58"]}, "run_times": ["r²SCAN single point, in the DFT code, 2 runs (91 atoms): 12 s each on 16 vCPUs (AMD EPYC).", "HSE06 single point, in the DFT code, 2 runs (91 atoms): 51 to 52 s each on 16 vCPUs (AMD EPYC).", "RPA+ single point on r²SCAN's orbitals, in the DFT code, 2 runs (91 atoms): 1,382 to 2,386 s each on 32 vCPUs (AMD EPYC, Intel Xeon).", "RPA+ single point on HSE06's orbitals, in the DFT code, 2 runs (91 atoms): 1,569 to 1,635 s each on 32 vCPUs (AMD EPYC).", "CCSD(T) within RPA+ single point on HSE06's orbitals, in the DFT code, 2 runs (91 atoms): 3,659 to 4,213 s each on 32 vCPUs (AMD EPYC)."]}